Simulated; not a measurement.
{"formula": "CeN", "space_group": "Fm-3m", "property": "lattice thermal conductivity", "of": {"temperature_K": 600}, "method": {"name": "the phonons' Boltzmann equation with three-phonon, four-phonon and isotope scattering but none by electrons or spins, and wave-like tunnelling between branches, on forces from r²SCAN", "program": "The DFT code, phono3py 4.13 and FourPhonon 1.3, with our own scripts for the force constants", "known_error": "In our test on six metals, against the lattice's part in published calculations that have the electrons' scattering, three came within 15% and three were about 2 to 4 times too high, and four carbides and nitrides that we checked for their high values were 4 to 9 times too high."}, "notes": ["The conductivity is a mean over directions, for the perfect lattice as it is at 0 K, whether or not that survives to this temperature.", "The force constants were fitted to the forces in 72 randomly displaced supercells, without the long-range forces of Born charges, which need a gap.", "The forces are those of the ferromagnetic state that was calculated, at 0 K. Heat that the spins carry is left out, and so is their scattering of phonons. That scattering would lower the lattice's part, above all where the spins are disordered.", "In r²SCAN the crystal has no gap, or one of under 0.1 eV. Heat that electrons carry, which is most of a good metal's, is left out, and so is their scattering of phonons. In our test, InAs, InSb and black phosphorus, whose calculated gaps are under 0.1 eV, came within 13% of their measured conductivities. Cu, TiC and θ-TaN came within 15% of the lattice's part in published calculations that have that scattering, but W was 4 times as high. Al was about 2 to 3.5 times as high as published even without it. TiN, HfN, TaC and NbC, which were checked for their high values, were 4 to 9 times as high as published lattice parts.", "The strongest bonds set the cubic forces' share, which says little of a loosely held atom.", "The carriers' medians are weighted by the heat that each mode carries, and that of the free path needn't be the product of the other two. These medians follow whichever modes still carry the heat, so more scattering can raise them.", "Branches are counted from the lowest at each wavevector.", "The phonons' mesh has 9,261 wavevectors, and a listed mode's share of the heat is that of all its equivalent wavevectors together. The modes nearest Γ also stand for the longer waves that the mesh misses, so their shares, and those of the lowest frequencies, depend on the mesh.", "Tunnelling between branches is in the conductivity, and is left out of the shares of the heat and of the medians.", "The grains' walls are taken to scatter every phonon.", "The heat capacity and the diffusivity too are the vibrations' alone.", "The supercells' electrons are smeared by 0.2 eV, which weakens any anomaly that comes from the Fermi surface.", "Wavevectors q are in the reciprocal axes of the conventional cell.", "The remaining notes are on the crystal's structure and ground state.", "r²SCAN leaves the 4f electron of trivalent Ce at the Fermi level, which can make an insulator a metal. A partly filled 4f shell has several states in r²SCAN, and a calculation can end in one that is up to 0.1 eV per atom above the lowest.", "r²SCAN can give a metal moments that are too large, or that the real one lacks, and can choose the wrong order."], "caution": "Some of these results are doubtful; see the notes after them.", "structure": {"cell": {"a": 5.08}, "sites": [["Ce", "4a", 0, 0, 0], ["N", "4b", 0.5, 0.5, 0.5]], "relaxed_in": "r²SCAN", "starting_structure": "a measured one from the Crystallography Open Database"}, "values": {"conductivity_W_per_m_K": 8.2, "isotopically_pure_conductivity_W_per_m_K": 8.2, "conductivity_in_100_nm_grains_W_per_m_K": 5.8, "frequency_below_which_heat_is_carried_in_100_nm_grains_cm-1": {"50%": 100, "90%": 266}, "percent_of_heat_by_the_lowest_three_branches_in_100_nm_grains": 88, "lattice_thermal_diffusivity_mm2_per_s": 3.3, "isochoric_heat_capacity_MJ_per_m3_K": 2.47, "heat_carriers": {"median_free_path_nm": 22, "median_speed_km_per_s": 2.7, "median_lifetime_ps": 7.4, "percent_of_heat_capacity_that_carries_half_the_heat": 2.4}, "frequency_below_which_heat_is_carried_cm-1": {"50%": 83, "90%": 176}, "percent_of_heat_by_frequency_cm-1": {"0 to 50": 27, "50 to 100": 36, "100 to 150": 24, "150 to 200": 4, "200 to 250": 0, "250 to 300": 6, "over 300": 2}, "percent_of_heat_by_branch": {"1": 24, "2": 41, "3": 26, "4": 3, "5": 3, "6": 3}, "modes_that_carry_the_most_heat": [{"branch": 3, "at": "q = (1/21, 1/21, 1/21)", "equivalent_wavevectors": 8, "frequency_cm-1": 29, "speed_km_per_s": 5.3, "lifetime_ps": 83, "percent_of_heat": 5.8}, {"branch": 1, "at": "q = (2/21, 0, 0)", "equivalent_wavevectors": 6, "frequency_cm-1": 20, "speed_km_per_s": 3.1, "lifetime_ps": 150, "percent_of_heat": 2.4}, {"branch": 2, "at": "q = (2/21, 0, 0)", "equivalent_wavevectors": 6, "frequency_cm-1": 20, "speed_km_per_s": 3.1, "lifetime_ps": 150, "percent_of_heat": 2.4}, {"branch": 3, "at": "q = (2/21, 2/21, 0)", "equivalent_wavevectors": 12, "frequency_cm-1": 47, "speed_km_per_s": 5.1, "lifetime_ps": 28, "percent_of_heat": 2.1}, {"branch": 3, "at": "q = (1/7, 1/21, 1/21)", "equivalent_wavevectors": 24, "frequency_cm-1": 55, "speed_km_per_s": 4.9, "lifetime_ps": 15, "percent_of_heat": 1.9}, {"branch": 1, "at": "q = (2/21, 2/21, 0)", "equivalent_wavevectors": 12, "frequency_cm-1": 28, "speed_km_per_s": 3.1, "lifetime_ps": 65, "percent_of_heat": 1.8}, {"branch": 1, "at": "q = (1/21, 1/21, 1/21)", "equivalent_wavevectors": 8, "frequency_cm-1": 17, "speed_km_per_s": 3.2, "lifetime_ps": 69, "percent_of_heat": 1.7}, {"branch": 2, "at": "q = (1/21, 1/21, 1/21)", "equivalent_wavevectors": 8, "frequency_cm-1": 17, "speed_km_per_s": 3.2, "lifetime_ps": 69, "percent_of_heat": 1.7}], "heat_capacity_weighted_anharmonic_linewidth_percent_of_frequency": 3.3, "cubic_forces_at_classical_thermal_displacements_percent_of_harmonic": 19, "four_phonon_percent_of_heat_carrying_phonons_scattering": 10, "tunnelling_percent_of_conductivity": 2}, "ground_state": {"method": "r²SCAN", "program": "dft", "energy_above_hull_meV_per_atom": 0, "magnetic_order": "ferromagnetic", "kind_of_order_is_decided_in_this_method": false}, "notes_on_the_results": {"notes": ["Its phonons live so long that scattering by electrons, which is left out, may well dominate. So the conductivity may be several times too high, and fall too fast with temperature.", "The conductivity would be 18% higher without four-phonon scattering, and 3% lower in the relaxation-time approximation.", "Our own correction for the longest sound waves, which phono3py's mesh samples poorly, gives 7% of the conductivity.", "By the fitted force constants, the lowest optical mode at Γ is 276 cm⁻¹, with 91% of its kinetic energy on N; and the lowest mode of the waves that double the cell, at L, is 105 cm⁻¹, moving the atoms mostly across the wavevector, with 100% of its kinetic energy on Ce. A mode can be low because its atoms are heavy, so these shares needn't show which atom is held most loosely.", "A separate calculation of its harmonic spectrum, by frozen waves, found no imaginary mode at its own wavevectors.", "The remaining notes are on the crystal's structure and ground state.", "The magnetic order is undecided, since the lowest states are too close to rank with confidence."]}, "run_times": {"this_property": ["Drawing of randomly displaced supercells: 1 s on 4 vCPUs (AMD EPYC).", "r²SCAN single point, 76 runs (spin-polarised): from 18 s (16 atoms, 4×4×4 k-mesh) to 99 s (30 atoms, 96 k-points) on 16 vCPUs (AMD EPYC), summing to 46 min.", "phono3py and FourPhonon, phonon Boltzmann transport with three-phonon scattering and randomly sampled four-phonon processes, after a fit of force constants to given forces (2 atoms, 9,261 three-phonon q-points): 2.2 min on 16 vCPUs (AMD EPYC).", "Together these used 13 vCPU-hours."]}}